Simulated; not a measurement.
{"formula": "Ca2Cu2Ge", "space_group": "C2/c", "property": "Bader charges", "method": {"name": "r²SCAN, with Bader's analysis of the density", "program": "our DFT code", "known_error": "In our tests on over 100 crystals, our DFT code's and VASP's mean charges of an element differed by 0.01 e in the median, and by about 0.3 e at most, in perchlorates, where our DFT code's match a calculation with all the electrons."}, "notes": ["A Bader charge is not an oxidation state: in a salt it's usually smaller, and in an alloy it also counts how the atoms share the space.", "Our own script averages the atoms' charges, and gives any maximum of the density on a bond between two like atoms of a non-metal or metalloid to those atoms.", "Electrons between the atoms, as in an electride, count as an atom's unless the density has a maximum there."], "values": {"mean_charges_e": {"Ca": 1.32, "Cu": -0.69, "Ge": -1.26}, "mean_basin_volumes_Å3": {"Ca": 14.3, "Cu": 20.8, "Ge": 29.1}}, "structure": {"cell": {"a": 9.317, "b": 5.513, "c": 7.942, "beta": 103.02}, "sites": [["Ca", "8f", 0.1521, 0.1316, 0.154], ["Cu", "8f", 0.1315, 0.3688, 0.5], ["Ge", "4e", 0, 0.6405, 0.25]], "relaxed_in": "r²SCAN", "starting_structure": "a calculated one from the Alexandria database"}, "ground_state": {"method": "r²SCAN", "program": "our DFT code", "energy_above_hull_meV_per_atom": 78, "magnetic_order": "none"}, "run_times": {"this_property": ["Our DFT code, r²SCAN single point with Bader charges (10 atoms, 486 k-points): 18 s on 16 vCPUs (AMD EPYC)."]}}